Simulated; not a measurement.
{"formula": "Y5Cu4In", "space_group": "P4/mmm", "property": "plasma frequency and Fermi velocity", "method": {"name": "r²SCAN", "program": "The DFT code and BoltzTraP2 26.3.1", "known_error": "In our tests on 28 metals, its plasma frequencies missed the measured ones by 13% in the median and were mostly too high, most of all in the magnets Fe and FeSn, at 1.7 and 2.6 times the measured."}, "notes": ["BoltzTraP2 interpolated the bands from 630 irreducible k-points. The sums over the Fermi surface are at 300 K, without spin–orbit coupling. The plasma frequency is Drude's, unscreened. All electrons are taken to have one mean free path λ, which isn't calculated. Correlations that make electrons heavier are left out."], "structure": {"cell": {"a": 3.484, "c": 18.064}, "sites": [["Y", "1a", 0, 0, 0], ["Y", "2g", 0, 0, 0.191], ["Y", "2g", 0, 0, 0.3811], ["Cu", "2h", 0.5, 0.5, 0.0953], ["Cu", "2h", 0.5, 0.5, 0.2868], ["In", "1d", 0.5, 0.5, 0.5]], "relaxed_in": "r²SCAN", "starting_structure": "a calculated one from the Alexandria database"}, "values": {"plasma_frequency_eV": 4.22, "rms_fermi_velocity_1e5_m_per_s": 4.84, "resistivity_times_mean_free_path_1e-16_ohm_m2": 14.2, "lowest_plasma_frequency_eV": 3.71, "highest_plasma_frequency_eV": 4.46, "resistivity_times_mean_free_path_along_best_axis_1e-16_ohm_m2": 12.6, "resistivity_times_mean_free_path_along_worst_axis_1e-16_ohm_m2": 18.7}, "ground_state": {"method": "r²SCAN", "program": "dft", "energy_above_hull_meV_per_atom": 35, "magnetic_order": "none"}, "notes_on_the_results": {"notes": ["The plasma frequency is 4.46 eV in the ab plane and 3.71 along c, with a root mean square of 4.22. On their own k-mesh, these sums have 0.64 states per eV and atom at the Fermi level.", "The resistivity times λ is 12.6 × 10⁻¹⁶ Ω m² in the ab plane and 18.7 along c, with a harmonic mean of 14.2."]}, "run_times": {"this_property": ["r²SCAN single point with band energies (10 atoms, 256 k-points, bands at 56 k-points): 26 s on 4 vCPUs (AMD EPYC).", "r²SCAN single point with band energies, 6 runs (10 atoms, 256 k-points): from 10 s (bands at 112 k-points) to 21 s (bands at 320 k-points) on 16 vCPUs (AMD EPYC), summing to 96 s.", "BoltzTraP2, band interpolation and Boltzmann transport, 4 runs (10 atoms, 9 bands): from 6 s (264 irreducible k-points) to 8 s (630 irreducible k-points) on 4 vCPUs (Intel Xeon), summing to 29 s.", "Together these used 29 vCPU-minutes."]}}